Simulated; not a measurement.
{"formula": "Hf3Rh2Au3", "space_group": "P-62m", "property": "orbital make-up of the electronic states", "method": {"name": "r²SCAN, with Löwdin's projections of the states", "program": "our DFT code", "known_error": "In our tests on 61 crystals, our DFT code and VASP agreed within 0.05 eV on a centre and 1 point on a share nine times in ten, but another choice of orbitals often changes a share by 10 to 60% of itself, and typically moves a centre by 0.1 eV, or by 0.3 for an early metal's d and 0.7 for a metal's p."}, "notes": ["Our DFT code projects the states on free atoms' orbitals, made orthogonal by Löwdin's method, and our own script averages over energy, so counts and shares are approximate.", "A shell's centre is the mean energy of the middle 80% of its filled states, over all its element's atoms, and its marks are the means around their 10% and 90% points. Its count includes its share of the bonds, so a formally empty shell has one too.", "Energies are from the Fermi level, and states are counted down to −12 eV, or −17 for Hf 5d. A shell may have gaps between its marks, so its centre is a mean and needn't be a level. Weight in a distant band can pull a mark far out, and the centre too.", "Densities of states are of both spins, and are converged to about 5%, except beside narrow peaks and in dips. Those at the Fermi level are averaged over about 0.1 eV, so beside a steep edge they take in its tail.", "The rest of the states lies in shells that aren't named, such as most elements' outer s, or in no orbital, as between the atoms. Most metals' empty p shells aren't projected on, so their neighbours' counts and shares take in part of that weight.", "These states are calculated without spin–orbit coupling, which would split Au 5d and Hf 5d."], "structure": {"cell": {"a": 7.194, "c": 3.222}, "sites": [["Hf", "3f", 0.4121, 0, 0], ["Rh", "2d", "1/3", "2/3", 0.5], ["Au", "3g", 0.7707, 0, 0.5]], "relaxed_in": "r²SCAN", "starting_structure": "a calculated one from the Alexandria database"}, "values": {"filled_shells": {"Hf 5d": {"electrons_per_atom": 2.9, "centre_eV": -3.04, "lower_mark_eV": -6.0, "upper_mark_eV": -0.4}, "Rh 4d": {"electrons_per_atom": 8.3, "centre_eV": -3.18, "lower_mark_eV": -5.2, "upper_mark_eV": -1.8}, "Au 5d": {"electrons_per_atom": 9.6, "centre_eV": -5.09, "lower_mark_eV": -6.3, "upper_mark_eV": -3.1}}, "states_at_the_fermi_level_per_eV_per_atom": 0.52, "mean_states_per_eV_per_atom_in_ranges_from_the_fermi_level": {"−1.5 to 0 eV": 0.45, "−0.3 to 0 eV": 0.43, "0 to 0.3 eV": 0.57, "0 to 1.5 eV": 0.61}, "shares_at_the_fermi_level_percent": {"Hf 5d": 58, "Rh 4d": 11, "Au 5d": 10, "the rest": 21}, "states_at_the_fermi_level_per_eV_per_atom_of_its_element": {"Hf 5d": 0.81, "Rh 4d": 0.24, "Au 5d": 0.13}}, "ground_state": {"method": "r²SCAN", "program": "our DFT code", "energy_above_hull_meV_per_atom": 34, "magnetic_order": "none"}, "notes_on_the_results": {"notes": ["Within 1.5 eV of the Fermi level the density of states, per eV and atom and averaged over about 0.1 eV, is highest (0.84) at +1.20 eV. Within 1.5 eV of the Fermi level it is lowest (0.26) at −1.40 eV."]}, "run_times": {"this_property": ["Our DFT code, r²SCAN single point with density of states (8 atoms, 396 k-points, 2,420-point k-mesh for the density of states): 96 s on 4 vCPUs (AMD EPYC)."]}}